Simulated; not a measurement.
{"material": "amorphous SiO₂/largely crystalline HfO₂ with an oxide layer of 75% Ce and 25% Al", "family": "dipole layers between amorphous silica and largely crystalline hafnia", "design": {"dopant": "Al", "codopant": "Ce", "share": 75}, "added_cations_1e14_per_cm2": {"Al": 1.81, "Ce": 5.44}, "method": "Learned potentials made this structure. NEP89 quenched the two films, and PET-MAD relaxed them, and then, with every mass set to 25 u, melted the middle of the stack at 5000 K, held it at 3200 K for 4.5 ps, cooled it to 1400 K in 9 ps and then to 100 K, and relaxed it. r²SCAN at 500 eV (PAW, Γ point, dipole correction) then relaxed it for up to 12 steps, towards 0.12 eV/Å. Atoms tagged 0 stayed where the potentials put them, and those tagged 2 moved as one body. The undoped stacks' and crystalline oxides' values were calculated beforehand in the DFT code, with the same PAW files. A threshold shift is the vacuum step of a blank, which is the same stack with a layer of HfO₂, less this stack's.", "check_against_measurements": "This method missed its check: for six elements, differences between mean shifts were 0.32 V off, where 0.25 was allowed and predicting no change gives 0.44. That supports a large change's direction, and not its size. The other quantities are unchecked. Measured with Al alone, in other stacks: +40 mV for each 10¹⁴/cm² (Suarez-Segovia et al., IEEE Electron Device Letters), and +0.12 V for 0.56 nm of its oxide (Zheng et al., IEEE Transactions on Electron Devices, 2022). No measured shift was compared for Ce.", "limits": "There is no silicon channel, gate metal or fixed charge, and the layer was put at the interface by hand. The potentials have no explicit long-range electrostatics. PET-MAD's energies favour large dipoles more than r²SCAN's do, so it probably exaggerates differences between layers. The slab's free faces can set its gap. The melt's height is fixed by an assumed volume for each oxide, which the added thickness mostly repeats.", "note": "This is one small glass. Its step scatters from glass to glass by 0.6 to 1.2 V, depending on the layer, so only the mean of many is a prediction. A state's shares are as the DFT code divides it among the atoms, and another division would give other shares.", "zero_of_the_shifts": "The blank only adds HfO₂ to HfO₂, which should shift nothing, yet its vacuum step lies 0.26 ± 0.05 V from that of the stack with no layer, for an unknown cause. So the zero of these shifts is unsure by about that much, and those from the blank were mostly more negative than the measured ones.", "threshold_shift_of_all_cells_V": {"mean": -0.369, "standard_error": 0.062, "cells": 121, "mean_from_the_stack_with_no_layer": -0.102}, "r2SCAN": {"vacuum_step_hafnia_less_silica_eV": -1.208, "slab_gap_eV": 1.355, "highest_filled_state_shares": {"O": 0.95, "Si": 0.0, "Hf": 0.05, "Ce": 0.0, "Al": 0.0}, "lowest_empty_state_shares": {"O": 0.04, "Si": 0.0, "Hf": 0.0, "Ce": 0.96, "Al": 0.0}, "threshold_shift_V": -0.161, "largest_force_left_eV_per_angstrom": 0.095, "dopants": {"Al": {"effective_coordination_number": 3.99, "oxygen_bond_angstrom": 1.759, "share_of_its_oxygens_on_Si": 0.88, "share_of_its_oxygens_on_Hf": 0.25}, "Ce": {"effective_coordination_number": 4.88, "oxygen_bond_angstrom": 2.233, "share_of_its_oxygens_on_Si": 0.73, "share_of_its_oxygens_on_Hf": 0.35}}, "Si_O_Si_bridges": 36, "oxygens_on_one_Si": 24, "O_O_bonds": 0}, "structure_from_the_learned_potentials": {"cell_angstrom": [10.5, 10.5, 29.0], "elements": "O O Si O O O O Si Si O O Si O O O Si O O Si Si Si O O Si O O O Si O O Si Si O O O O O Si Si O O O Si Si O O Si O O Si O O O O O O O O O Si O Si Si O O O O Si Si O O Si Hf O O O Hf Hf O O O Hf O Hf O Hf Hf O O Hf Hf O O O O Hf O O O O Hf Hf O Hf Hf O O O O O O O O O Hf Hf Hf Hf O O O O O Hf O O Hf O O O O Hf O O O Hf Hf O O O Hf O O O O O O Ce O O O O O O Ce Ce O O Ce Ce Ce O O Al O Al O", "tags": "10001011101011000110110111110011001110110101000100010101111001010000100011221212111121222222212221121212211211221112122212211111111212221122122111111111111111111111111", "positions_angstrom": [[10.198, 2.488, 11.076], [0.514, 7.755, 7.886], [7.578, 5.099, 5.924], [5.448, 2.96, 7.279], [5.559, 4.949, 11.927], [6.96, 9.418, 5.707], [1.603, 9.031, 13.598], [9.041, 3.372, 11.864], [3.09, 0.266, 9.473], [1.35, 4.02, 5.34], [3.363, 1.875, 14.877], [0.034, 3.964, 6.324], [10.42, 0.026, 12.081], [7.614, 5.621, 13.945], [3.249, 5.728, 5.57], [6.077, 6.374, 8.178], [7.47, 6.648, 5.351], [9.709, 6.288, 9.501], [0.78, 1.304, 11.58], [3.808, 7.034, 6.334], [6.878, 1.475, 11.668], [5.494, 2.201, 11.997], [5.039, 7.69, 5.506], [0.033, 9.289, 13.148], [1.163, 6.026, 13.316], [7.908, 9.496, 9.775], [7.475, 1.615, 10.147], [6.826, 5.647, 11.213], [6.71, 7.757, 7.611], [0.316, 5.029, 7.516], [7.942, 0.458, 9.102], [2.488, 2.741, 13.784], [4.504, 6.445, 7.708], [2.979, 3.756, 7.411], [6.693, 10.413, 12.013], [1.894, 0.903, 10.45], [1.491, 1.768, 12.954], [4.164, 3.02, 8.236], [0.456, 4.826, 14.093], [8.17, 3.236, 15.164], [4.05, 3.232, 5.088], [1.658, 6.11, 9.708], [5.555, 2.891, 5.672], [6.457, 9.74, 15.135], [9.461, 0.794, 8.518], [3.743, 1.508, 8.644], [9.966, 0.881, 6.989], [7.418, 9.308, 16.429], [0.534, 10.145, 6.676], [2.902, 4.169, 5.82], [2.411, 9.718, 8.416], [6.302, 6.244, 9.75], [6.595, 4.036, 5.16], [8.158, 4.625, 11.143], [0.008, 2.388, 6.712], [5.707, 3.792, 18.187], [9.661, 9.449, 14.516], [3.587, 7.437, 14.577], [4.259, 9.908, 10.238], [0.559, 6.25, 8.527], [9.084, 4.483, 5.759], [8.236, 4.834, 15.211], [1.488, 8.949, 7.33], [4.423, 3.708, 9.688], [8.576, 0.774, 6.179], [6.12, 1.372, 5.497], [6.996, 5.216, 7.46], [7.029, 0.372, 6.433], [2.276, 8.314, 14.914], [2.605, 8.134, 6.444], [6.599, 0.377, 8.058], [6.583, 7.89, 5.987], [1.55, 2.193, 18.282], [3.333, 9.172, 20.158], [6.498, 5.591, 23.904], [1.579, 0.343, 22.098], [4.283, 3.883, 19.698], [2.69, 9.09, 22.38], [6.861, 7.104, 11.945], [9.356, 3.841, 21.9], [7.583, 5.68, 16.45], [1.568, 5.487, 18.664], [8.173, 7.316, 18.25], [9.552, 3.761, 19.799], [4.056, 2.093, 23.869], [1.346, 8.757, 17.87], [0.103, 0.34, 23.486], [4.109, 0.344, 21.904], [9.304, 2.093, 23.86], [2.693, 2.093, 22.389], [7.94, 5.59, 22.377], [9.303, 5.596, 23.856], [6.499, 9.086, 23.905], [8.152, 2.174, 20.336], [1.247, 2.091, 23.912], [5.354, 0.337, 23.489], [4.106, 3.84, 21.905], [0.323, 8.763, 19.809], [6.273, 8.367, 14.335], [6.825, 3.838, 22.098], [4.138, 7.304, 19.738], [5.353, 7.338, 23.483], [3.416, 1.132, 17.722], [5.354, 3.839, 23.49], [7.942, 2.09, 22.382], [0.175, 6.915, 18.009], [0.331, 1.63, 16.644], [1.576, 3.841, 22.099], [8.137, 5.558, 20.204], [5.322, 2.168, 20.082], [9.353, 7.34, 21.893], [6.826, 0.339, 22.095], [0.371, 3.916, 18.188], [2.902, 5.57, 20.261], [6.871, 2.084, 18.733], [0.101, 3.841, 23.488], [7.147, 9.165, 18.461], [2.69, 5.592, 22.383], [1.246, 5.593, 23.906], [9.358, 0.344, 21.898], [8.509, 0.502, 18.382], [4.104, 7.338, 21.899], [6.498, 2.087, 23.909], [4.04, 0.555, 19.677], [5.398, 5.635, 19.806], [0.176, 2.049, 19.862], [9.918, 0.153, 19.812], [8.172, 3.768, 18.352], [2.813, 2.134, 20.181], [2.867, 3.92, 18.232], [5.858, 0.127, 18.878], [0.101, 7.34, 23.48], [9.998, 8.03, 12.27], [1.573, 7.341, 22.088], [4.056, 9.089, 23.855], [7.94, 9.09, 22.375], [6.984, 5.421, 18.461], [1.113, 7.588, 15.814], [6.824, 7.34, 22.087], [1.248, 9.088, 23.905], [9.531, 7.21, 19.783], [9.305, 9.091, 23.85], [4.054, 5.593, 23.86], [0.212, 5.535, 20.165], [8.258, 9.073, 20.217], [5.357, 4.366, 14.914], [5.62, 7.909, 18.594], [5.529, 6.349, 14.078], [5.083, 10.487, 15.55], [3.308, 3.576, 12.683], [7.312, 0.494, 14.504], [7.993, 2.34, 12.536], [2.731, 7.236, 18.269], [9.966, 4.241, 12.884], [6.018, 2.397, 14.927], [0.184, 6.301, 11.36], [9.869, 5.288, 15.252], [2.524, 9.539, 16.09], [9.072, 0.871, 16.068], [9.373, 7.641, 16.087], [6.148, 8.88, 10.72], [1.244, 0.154, 18.689], [6.87, 1.713, 16.742], [3.508, 0.518, 16.06], [10.018, 9.302, 17.14], [4.541, 3.572, 11.436], [1.492, 3.732, 14.647]]}, "structure_after_r2SCAN": {"cell_angstrom": [10.5, 10.5, 29.0], "elements": "O O Si O O O O Si Si O O Si O O O Si O O Si Si Si O O Si O O O Si O O Si Si O O O O O Si Si O O O Si Si O O Si O O Si O O O O O O O O O Si O Si Si O O O O Si Si O O Si Hf O O O Hf Hf O O O Hf O Hf O Hf Hf O O Hf Hf O O O O Hf O O O O Hf Hf O Hf Hf O O O O O O O O O Hf Hf Hf Hf O O O O O Hf O O Hf O O O O Hf O O O Hf Hf O O O Hf O O O O O O Ce O O O O O O Ce Ce O O Ce Ce Ce O O Al O Al O", "tags": "10001011101011000110110111110011001110110101000100010101111001010000100011221212111121222222212221121212211211221112122212211111111212221122122111111111111111111111111", "positions_angstrom": [[10.287, 2.662, 10.983], [0.514, 7.755, 7.886], [7.578, 5.099, 5.924], [5.448, 2.96, 7.279], [5.607, 5.07, 11.918], [6.96, 9.418, 5.707], [1.67, 9.272, 13.47], [9.129, 3.502, 11.805], [3.073, 0.285, 9.462], [1.35, 4.02, 5.34], [3.458, 2.055, 14.749], [0.034, 3.964, 6.324], [10.397, 0.212, 12.011], [7.684, 5.711, 13.778], [3.249, 5.728, 5.57], [6.077, 6.374, 8.178], [7.47, 6.648, 5.351], [9.74, 6.297, 9.524], [0.81, 1.448, 11.512], [3.808, 7.034, 6.334], [6.971, 1.581, 11.649], [5.627, 2.369, 12.032], [5.039, 7.69, 5.506], [0.081, 9.468, 13.05], [1.26, 6.169, 13.277], [7.898, 9.531, 9.797], [7.497, 1.67, 10.106], [6.89, 5.732, 11.198], [6.71, 7.757, 7.611], [0.316, 5.029, 7.516], [7.942, 0.477, 9.094], [2.537, 2.89, 13.688], [4.504, 6.445, 7.708], [2.979, 3.756, 7.411], [6.692, 10.53, 11.973], [1.892, 0.962, 10.407], [1.523, 1.91, 12.889], [4.164, 3.02, 8.236], [0.53, 4.976, 14.037], [8.24, 3.436, 15.088], [4.05, 3.232, 5.088], [1.71, 6.143, 9.658], [5.555, 2.891, 5.672], [6.556, 9.959, 14.996], [9.461, 0.794, 8.518], [3.743, 1.508, 8.644], [9.966, 0.881, 6.989], [7.517, 9.578, 16.294], [0.534, 10.145, 6.676], [2.902, 4.169, 5.82], [2.411, 9.718, 8.416], [6.315, 6.276, 9.744], [6.595, 4.036, 5.16], [8.194, 4.701, 11.11], [0.008, 2.388, 6.712], [5.803, 4.096, 18.05], [9.721, 9.643, 14.42], [3.68, 7.709, 14.441], [4.222, 9.951, 10.271], [0.559, 6.25, 8.527], [9.084, 4.483, 5.759], [8.306, 5.032, 15.101], [1.488, 8.949, 7.33], [4.467, 3.732, 9.664], [8.576, 0.774, 6.179], [6.12, 1.372, 5.497], [6.996, 5.216, 7.46], [7.029, 0.372, 6.433], [2.357, 8.561, 14.785], [2.605, 8.134, 6.444], [6.599, 0.377, 8.058], [6.583, 7.89, 5.987], [1.641, 2.503, 18.118], [3.419, 9.481, 19.986], [6.598, 5.911, 23.741], [1.678, 0.663, 21.935], [4.369, 4.186, 19.541], [2.79, 9.41, 22.217], [6.937, 7.21, 11.885], [9.455, 4.162, 21.736], [7.606, 5.949, 16.267], [1.669, 5.795, 18.504], [8.273, 7.613, 18.077], [9.65, 4.079, 19.634], [4.155, 2.413, 23.705], [1.438, 9.07, 17.749], [0.203, 0.66, 23.322], [4.208, 0.664, 21.741], [9.404, 2.413, 23.696], [2.792, 2.413, 22.226], [8.039, 5.91, 22.213], [9.402, 5.916, 23.692], [6.599, 9.406, 23.742], [8.266, 2.467, 20.163], [1.346, 2.411, 23.749], [5.454, 0.657, 23.326], [4.206, 4.16, 21.742], [0.418, 9.084, 19.67], [6.421, 8.558, 14.226], [6.925, 4.158, 21.934], [4.227, 7.615, 19.577], [5.453, 7.658, 23.319], [3.517, 1.401, 17.57], [5.453, 4.159, 23.327], [8.041, 2.41, 22.219], [0.269, 7.236, 17.869], [0.42, 1.924, 16.482], [1.676, 4.161, 21.936], [8.234, 5.878, 20.039], [5.422, 2.48, 19.936], [9.453, 7.66, 21.73], [6.926, 0.659, 21.932], [0.461, 4.233, 18.022], [3.0, 5.882, 20.092], [6.953, 2.399, 18.59], [0.201, 4.161, 23.325], [7.237, 9.47, 18.32], [2.789, 5.913, 22.219], [1.345, 5.913, 23.743], [9.457, 0.665, 21.734], [8.609, 0.814, 18.205], [4.204, 7.658, 21.735], [6.598, 2.407, 23.745], [4.146, 0.862, 19.538], [5.485, 5.948, 19.644], [0.279, 2.373, 19.694], [10.007, 0.485, 19.664], [8.263, 4.084, 18.188], [2.915, 2.448, 20.007], [2.965, 4.227, 18.061], [5.958, 0.423, 18.752], [0.2, 7.66, 23.317], [10.069, 8.179, 12.225], [1.672, 7.661, 21.925], [4.156, 9.409, 23.692], [8.039, 9.41, 22.211], [7.064, 5.737, 18.322], [1.198, 7.819, 15.666], [6.923, 7.66, 21.924], [1.347, 9.408, 23.742], [9.63, 7.522, 19.636], [9.405, 9.411, 23.687], [4.154, 5.913, 23.697], [0.312, 5.85, 20.004], [8.354, 9.385, 20.05], [5.373, 4.595, 14.879], [5.722, 8.203, 18.435], [5.614, 6.54, 14.039], [5.166, 10.668, 15.405], [3.348, 3.703, 12.578], [7.385, 0.726, 14.363], [8.137, 2.418, 12.47], [2.829, 7.541, 18.106], [10.054, 4.368, 12.833], [6.06, 2.627, 14.793], [0.288, 6.434, 11.332], [9.934, 5.484, 15.166], [2.601, 9.786, 15.952], [9.142, 1.143, 15.945], [9.468, 7.898, 15.973], [6.126, 8.953, 10.751], [1.317, 0.473, 18.53], [6.893, 1.959, 16.604], [3.615, 0.734, 15.942], [10.103, 9.596, 17.003], [4.624, 3.686, 11.399], [1.568, 3.883, 14.583]]}, "run_times": ["melt and quench of 2 cells with the learned potential PET-MAD, 64 runs (167 atoms): 2,063 to 5,557 s each on 4 vCPUs (AMD EPYC, Intel Xeon).", "r²SCAN relaxation, 128 runs (167 atoms): 404 to 10,695 s each on 16 vCPUs (AMD EPYC, Intel Xeon).", "HSE06 single point, 3 runs (167 atoms): 471 to 1,102 s each on 16 vCPUs (AMD EPYC, Intel Xeon)."]}